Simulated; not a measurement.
{"formula": "Cs3NaMo2O8", "space_group": "P-3m1", "property": "band gap", "method": {"name": "HSE06, without phonons or spin–orbit coupling, but for the values that name the coupling", "program": "dft"}, "values": {"band_gap_eV": 6.08, "gap_type": "indirect", "valence_top_at": "K", "conduction_bottom_at": "M", "least_direct_gap_eV": 6.12, "least_direct_gap_at": "K", "band_gap_with_spin_orbit_eV": 6.08}, "structure": {"cell": {"a": 6.336, "c": 8.24}, "sites": [["Cs", "1a", 0, 0, 0], ["Cs", "2d", "1/3", "2/3", 0.3304], ["Na", "1b", 0, 0, 0.5], ["Mo", "2d", "1/3", "2/3", 0.7642], ["O", "2d", "1/3", "2/3", 0.977], ["O", "6i", 0.1815, 0.8185, 0.6889]], "relaxed_in": "r²SCAN", "starting_structure": "a calculated one from the Open Quantum Materials Database"}, "ground_state": {"method": "r²SCAN", "program": "dft", "energy_above_hull_meV_per_atom": 4, "band_gap_eV": 4.99, "magnetic_order": "none"}, "notes_on_the_results": {"notes": ["Spin–orbit coupling doesn't change the gap in r²SCAN on this structure, and so is taken not to change HSE06's."], "on_the_method": {"known_error": "In our tests on 35 oxides of early transition metals to which it gave over 4 eV, HSE06's gap was always wider than the measured one, mostly an edge of absorption, by 1.0 eV on average."}}, "run_times": {"this_property": ["HSE06 single point with band energies (14 atoms, 18 k-points, bands at 2 k-points): 9 s on 16 vCPUs (AMD EPYC).", "r²SCAN+SOC single point with band energies (14 atoms, 36 k-points, with a search for the band edges over many further k-points): 10 s on 16 vCPUs (AMD EPYC).", "Together these used 5.1 vCPU-minutes.", "Of these, the runs added for a study of the band edges with spin–orbit coupling (methods run: r²SCAN+SOC) used 2.7 vCPU-minutes.", "A calculation may also rest on runs that weren't added for it."]}}